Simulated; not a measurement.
{"material": "amorphous SiO₂/largely crystalline HfO₂ with an oxide layer of 50% Li and 50% Nb", "family": "dipole layers between amorphous silica and largely crystalline hafnia", "design": {"dopant": "Li", "codopant": "Nb", "share": 50}, "added_cations_1e14_per_cm2": {"Li": 3.63, "Nb": 3.63}, "method": "Learned potentials made this structure. NEP89 quenched the two films, and PET-MAD relaxed them, and then, with every mass set to 25 u, melted the middle of the stack at 5000 K, held it at 3200 K for 4.5 ps, cooled it to 1400 K in 9 ps and then to 100 K, and relaxed it. r²SCAN at 500 eV (PAW, Γ point, dipole correction) then relaxed it for up to 12 steps, towards 0.12 eV/Å. Atoms tagged 0 stayed where the potentials put them, and those tagged 2 moved as one body. The undoped stacks' and crystalline oxides' values were calculated beforehand in the DFT code, with the same PAW files. A threshold shift is the vacuum step of a blank, which is the same stack with a layer of HfO₂, less this stack's.", "check_against_measurements": "This method missed its check: for six elements, differences between mean shifts were 0.32 V off, where 0.25 was allowed and predicting no change gives 0.44. That supports a large change's direction, and not its size. The other quantities are unchecked. No measured shift was compared for Li. No measured shift was compared for Nb.", "limits": "There is no silicon channel, gate metal or fixed charge, and the layer was put at the interface by hand. The potentials have no explicit long-range electrostatics. PET-MAD's energies favour large dipoles more than r²SCAN's do, so it probably exaggerates differences between layers. The slab's free faces can set its gap. The melt's height is fixed by an assumed volume for each oxide, which the added thickness mostly repeats.", "note": "This is one small glass. Its step scatters from glass to glass by 0.6 to 1.2 V, depending on the layer, so only the mean of many is a prediction. A state's shares are as the DFT code divides it among the atoms, and another division would give other shares.", "zero_of_the_shifts": "The blank only adds HfO₂ to HfO₂, which should shift nothing, yet its vacuum step lies 0.26 ± 0.05 V from that of the stack with no layer, for an unknown cause. So the zero of these shifts is unsure by about that much, and those from the blank were mostly more negative than the measured ones.", "threshold_shift_of_all_cells_V": {"mean": -0.575, "standard_error": 0.079, "cells": 125, "mean_from_the_stack_with_no_layer": -0.315}, "r2SCAN": {"vacuum_step_hafnia_less_silica_eV": -0.865, "slab_gap_eV": 3.087, "highest_filled_state_shares": {"Si": 0.01, "O": 0.95, "Hf": 0.03, "Li": 0.0, "Nb": 0.0}, "lowest_empty_state_shares": {"Si": 0.0, "O": 0.32, "Hf": 0.06, "Li": 0.02, "Nb": 0.6}, "threshold_shift_V": 0.243, "largest_force_left_eV_per_angstrom": 0.094, "dopants": {"Li": {"effective_coordination_number": 3.13, "oxygen_bond_angstrom": 1.986, "share_of_its_oxygens_on_Si": 0.23, "share_of_its_oxygens_on_Hf": 0.92}, "Nb": {"effective_coordination_number": 4.4, "oxygen_bond_angstrom": 1.897, "share_of_its_oxygens_on_Si": 0.35, "share_of_its_oxygens_on_Hf": 0.53}}, "Si_O_Si_bridges": 39, "oxygens_on_one_Si": 18, "O_O_bonds": 0}, "structure_from_the_learned_potentials": {"cell_angstrom": [10.5, 10.5, 29.0], "elements": "Si O O Si Si O O O O Si O O O Si O Si O Si O O O O Si O Si Si Si Si O O Si O O O Si Si Si Si O O O O Si O O O Si O O O O O O O O Si O O O O O O O O O Si O Si O Si O Si O O O Hf O O Hf O Hf Hf Hf O O Hf Hf O Hf O O O Hf O Hf O O O O O Hf Hf O O Hf O Hf O O O O O O Hf Hf O O Hf O O O O O Hf O Hf O O O Hf O Hf O O O Hf Hf O O Hf O O O O Li O O O O O Nb O O Nb O Li O Li O O Li O Nb Nb", "tags": "01111010111010101101110001110011001101001000010100111111110111100010000121221121212121122221121111212221221111211112212212112222221221121211212111111111111111111111", "positions_angstrom": [[6.169, 8.598, 8.606], [9.842, 10.051, 11.979], [10.033, 3.27, 9.586], [8.559, 0.418, 11.538], [8.493, 5.913, 15.334], [3.147, 6.063, 6.847], [1.293, 3.827, 11.508], [7.966, 6.501, 6.104], [5.663, 7.987, 10.05], [6.462, 9.568, 13.079], [0.654, 1.634, 12.713], [3.481, 0.656, 8.267], [6.482, 3.751, 13.226], [1.668, 5.991, 7.537], [8.133, 7.405, 10.876], [1.436, 3.488, 6.238], [1.917, 9.801, 12.753], [0.494, 0.064, 13.003], [7.749, 8.847, 8.798], [1.582, 3.674, 14.064], [4.945, 1.268, 10.29], [1.946, 7.459, 11.583], [9.06, 3.06, 6.584], [9.16, 4.525, 7.228], [2.323, 1.757, 8.454], [10.41, 4.231, 10.815], [5.448, 4.634, 12.316], [1.001, 7.108, 10.299], [2.502, 4.258, 5.225], [5.231, 5.897, 5.447], [8.882, 7.894, 9.507], [9.123, 4.062, 11.756], [0.892, 1.212, 8.976], [1.892, 6.64, 9.017], [6.554, 7.29, 11.227], [1.83, 0.68, 17.056], [6.396, 6.218, 6.591], [2.152, 8.206, 13.051], [6.425, 4.864, 7.528], [9.197, 1.808, 7.617], [7.28, 9.551, 14.465], [5.918, 7.503, 7.447], [6.14, 3.351, 6.951], [2.119, 2.193, 6.902], [5.834, 2.175, 8.021], [2.954, 2.799, 9.535], [3.899, 4.96, 5.874], [3.574, 8.151, 13.854], [10.445, 3.09, 5.643], [4.702, 3.563, 6.202], [3.185, 1.042, 17.887], [3.139, 2.191, 12.16], [0.054, 5.838, 10.67], [2.122, 9.846, 16.087], [6.271, 5.745, 11.474], [3.953, 2.474, 10.794], [4.825, 3.778, 11.118], [8.844, 0.866, 10.008], [7.493, 2.953, 6.069], [4.461, 5.359, 13.37], [5.066, 10.296, 13.326], [10.418, 8.302, 9.946], [0.568, 0.495, 18.153], [9.209, 6.753, 8.435], [0.376, 6.528, 6.617], [5.028, 0.92, 8.685], [7.229, 10.004, 11.717], [9.854, 1.72, 9.1], [5.696, 10.062, 8.185], [9.309, 6.097, 6.987], [1.32, 4.409, 7.598], [1.74, 2.824, 12.704], [7.364, 10.114, 21.957], [7.499, 8.454, 17.856], [2.11, 2.378, 23.723], [5.615, 3.75, 22.248], [7.333, 0.432, 17.991], [3.938, 6.207, 15.981], [3.866, 6.333, 23.35], [5.53, 8.92, 20.17], [2.114, 3.748, 22.25], [0.077, 8.737, 15.665], [9.114, 9.0, 22.25], [5.208, 1.053, 19.593], [5.617, 5.188, 23.774], [9.19, 9.993, 18.379], [8.994, 4.556, 18.546], [7.363, 7.588, 21.766], [0.366, 6.335, 23.35], [0.361, 7.587, 21.766], [9.114, 7.629, 23.723], [5.589, 3.494, 20.159], [3.733, 10.122, 19.575], [5.616, 10.438, 23.773], [1.854, 4.783, 18.236], [9.19, 7.36, 15.384], [7.788, 5.887, 19.291], [9.107, 4.94, 16.503], [2.111, 7.628, 23.725], [2.315, 1.091, 20.142], [2.113, 8.999, 22.252], [7.366, 6.334, 23.35], [3.859, 7.587, 21.767], [8.942, 9.914, 16.363], [0.364, 1.085, 23.348], [0.364, 10.112, 21.96], [0.605, 7.67, 19.532], [5.431, 0.322, 16.042], [2.127, 8.866, 20.147], [1.486, 4.973, 16.324], [0.36, 2.336, 21.764], [7.428, 3.296, 18.244], [9.033, 5.22, 13.955], [5.186, 6.867, 14.554], [7.13, 1.911, 19.566], [9.114, 10.438, 23.774], [3.858, 2.336, 21.764], [0.318, 3.461, 15.734], [0.366, 4.864, 21.961], [2.115, 10.437, 23.774], [9.299, 3.464, 20.195], [5.612, 2.38, 23.719], [2.615, 6.683, 18.637], [3.8, 2.587, 19.549], [2.117, 5.186, 23.775], [3.865, 1.086, 23.348], [9.111, 2.38, 23.719], [3.864, 4.863, 21.96], [5.612, 7.629, 23.722], [9.114, 3.75, 22.248], [9.126, 2.736, 14.821], [7.365, 1.086, 23.346], [3.864, 10.112, 21.96], [9.154, 8.601, 19.993], [1.979, 3.628, 20.082], [5.614, 9.0, 22.249], [0.44, 2.019, 19.709], [7.36, 2.339, 21.763], [3.702, 4.027, 18.178], [7.092, 7.668, 19.621], [9.115, 5.188, 23.774], [0.261, 3.318, 18.015], [7.365, 4.865, 21.958], [0.193, 5.799, 19.087], [6.057, 4.668, 18.741], [6.882, 6.029, 15.195], [8.252, 1.674, 12.477], [6.186, 7.938, 12.727], [5.38, 6.576, 18.806], [1.286, 1.849, 16.113], [8.327, 3.386, 13.3], [9.102, 0.99, 19.759], [5.498, 8.242, 16.1], [6.956, 9.699, 16.409], [3.848, 8.985, 17.942], [10.216, 6.478, 13.251], [3.344, 1.401, 14.639], [2.837, 4.882, 14.925], [0.139, 8.455, 17.766], [10.468, 10.264, 14.457], [3.941, 6.384, 20.313], [0.995, 7.664, 14.056], [4.184, 7.24, 17.565], [3.95, 10.353, 14.936]]}, "structure_after_r2SCAN": {"cell_angstrom": [10.5, 10.5, 29.0], "elements": "Si O O Si Si O O O O Si O O O Si O Si O Si O O O O Si O Si Si Si Si O O Si O O O Si Si Si Si O O O O Si O O O Si O O O O O O O O Si O O O O O O O O O Si O Si O Si O Si O O O Hf O O Hf O Hf Hf Hf O O Hf Hf O Hf O O O Hf O Hf O O O O O Hf Hf O O Hf O Hf O O O O O O Hf Hf O O Hf O O O O O Hf O Hf O O O Hf O Hf O O O Hf Hf O O Hf O O O O Li O O O O O Nb O O Nb O Li O Li O O Li O Nb Nb", "tags": "01111010111010101101110001110011001101001000010100111111110111100010000121221121212121122221121111212221221111211112212212112222221221121211212111111111111111111111", "positions_angstrom": [[6.169, 8.598, 8.606], [9.682, 10.014, 11.992], [10.011, 3.264, 9.589], [8.44, 0.413, 11.499], [8.313, 5.895, 15.317], [3.147, 6.063, 6.847], [1.254, 3.838, 11.517], [7.966, 6.501, 6.104], [5.641, 7.979, 10.03], [6.293, 9.594, 13.014], [0.552, 1.613, 12.616], [3.481, 0.656, 8.267], [6.359, 3.746, 13.212], [1.668, 5.991, 7.537], [8.101, 7.413, 10.89], [1.436, 3.488, 6.238], [1.758, 9.782, 12.725], [0.347, 0.063, 12.983], [7.749, 8.847, 8.798], [1.441, 3.602, 14.07], [4.918, 1.278, 10.288], [1.895, 7.427, 11.587], [9.06, 3.06, 6.584], [9.16, 4.525, 7.228], [2.323, 1.757, 8.454], [10.366, 4.225, 10.825], [5.373, 4.656, 12.282], [0.971, 7.086, 10.289], [2.502, 4.258, 5.225], [5.231, 5.897, 5.447], [8.867, 7.884, 9.516], [9.082, 4.054, 11.765], [0.892, 1.212, 8.976], [1.892, 6.64, 9.017], [6.511, 7.29, 11.222], [1.607, 0.628, 17.046], [6.396, 6.218, 6.591], [1.99, 8.196, 13.041], [6.425, 4.864, 7.528], [9.197, 1.808, 7.617], [7.084, 9.603, 14.415], [5.918, 7.503, 7.447], [6.14, 3.351, 6.951], [2.119, 2.193, 6.902], [5.834, 2.175, 8.021], [2.934, 2.811, 9.519], [3.899, 4.96, 5.874], [3.398, 8.182, 13.877], [10.445, 3.09, 5.643], [4.702, 3.563, 6.202], [2.948, 1.009, 17.888], [3.073, 2.19, 12.139], [0.006, 5.825, 10.624], [1.895, 9.79, 16.096], [6.252, 5.74, 11.459], [3.911, 2.477, 10.788], [4.762, 3.798, 11.082], [8.83, 0.854, 9.99], [7.493, 2.953, 6.069], [4.358, 5.405, 13.285], [4.873, 10.286, 13.236], [10.4, 8.295, 9.956], [0.322, 0.44, 18.114], [9.209, 6.753, 8.435], [0.376, 6.528, 6.617], [5.028, 0.92, 8.685], [7.086, 10.021, 11.657], [9.854, 1.72, 9.1], [5.696, 10.062, 8.185], [9.309, 6.097, 6.987], [1.32, 4.409, 7.598], [1.658, 2.794, 12.692], [7.087, 9.993, 21.939], [7.273, 8.458, 17.849], [1.833, 2.258, 23.705], [5.337, 3.629, 22.229], [7.074, 0.418, 17.928], [3.758, 6.181, 15.918], [3.589, 6.213, 23.332], [5.254, 8.81, 20.155], [1.837, 3.628, 22.232], [-0.136, 8.758, 15.647], [8.836, 8.88, 22.232], [4.957, 0.959, 19.59], [5.339, 5.068, 23.756], [8.92, 9.922, 18.346], [8.72, 4.481, 18.518], [7.085, 7.468, 21.748], [0.089, 6.214, 23.332], [0.084, 7.466, 21.748], [8.836, 7.509, 23.705], [5.334, 3.4, 20.134], [3.476, 10.03, 19.58], [5.338, 10.318, 23.755], [1.587, 4.713, 18.258], [9.01, 7.346, 15.314], [7.525, 5.826, 19.251], [8.895, 4.931, 16.497], [1.834, 7.508, 23.707], [2.045, 0.989, 20.127], [1.836, 8.878, 22.233], [7.088, 6.214, 23.331], [3.581, 7.466, 21.749], [8.717, 9.899, 16.325], [0.087, 0.965, 23.33], [0.087, 9.992, 21.942], [0.312, 7.599, 19.516], [5.193, 0.31, 15.958], [1.867, 8.755, 20.125], [1.282, 4.933, 16.337], [0.083, 2.216, 21.746], [7.158, 3.236, 18.203], [8.865, 5.197, 13.946], [5.026, 6.868, 14.533], [6.873, 1.854, 19.537], [8.837, 10.318, 23.755], [3.58, 2.216, 21.746], [0.134, 3.418, 15.726], [0.088, 4.744, 21.942], [1.837, 10.317, 23.756], [9.008, 3.365, 20.16], [5.334, 2.259, 23.701], [2.356, 6.624, 18.588], [3.541, 2.498, 19.529], [1.84, 5.066, 23.757], [3.587, 0.965, 23.33], [8.834, 2.259, 23.701], [3.587, 4.743, 21.942], [5.334, 7.509, 23.703], [8.837, 3.63, 22.23], [8.951, 2.704, 14.804], [7.088, 0.966, 23.328], [3.586, 9.992, 21.942], [8.888, 8.521, 19.977], [1.7, 3.52, 20.059], [5.336, 8.88, 22.231], [0.173, 1.928, 19.684], [7.082, 2.218, 21.745], [3.458, 4.006, 18.214], [6.845, 7.603, 19.591], [8.838, 5.068, 23.755], [0.002, 3.255, 17.984], [7.088, 4.745, 21.94], [-0.068, 5.726, 19.098], [5.743, 4.571, 18.674], [6.705, 6.024, 15.173], [8.127, 1.678, 12.42], [6.067, 7.947, 12.693], [5.125, 6.523, 18.755], [1.107, 1.82, 16.113], [8.205, 3.376, 13.274], [8.837, 0.897, 19.73], [5.303, 8.24, 16.067], [6.711, 9.698, 16.364], [3.632, 8.933, 17.916], [9.897, 6.622, 13.264], [3.038, 1.284, 14.539], [2.651, 4.833, 14.978], [-0.123, 8.397, 17.745], [10.326, 10.304, 14.449], [3.694, 6.313, 20.274], [0.806, 7.682, 14.022], [3.908, 7.179, 17.542], [3.737, 10.277, 14.845]]}, "run_times": ["melt and quench of 2 cells with the learned potential PET-MAD, 64 runs (164 atoms): 2,127 to 5,883 s each on 4 vCPUs (AMD EPYC, Intel Xeon).", "r²SCAN relaxation, 125 runs (164 atoms): 100 to 627 s each on 16 vCPUs (AMD EPYC, Intel Xeon).", "HSE06 single point, 4 runs (164 atoms): 667 to 823 s each on 16 vCPUs (AMD EPYC, Intel Xeon)."]}